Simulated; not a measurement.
{"formula": "Zn2InVO6", "space_group": "C2/c", "property": "band gap", "method": {"name": "HSE06, without phonons or spin–orbit coupling, but for the values that name the coupling", "program": "dft"}, "notes": ["HSE06's band edges were sought on its k-mesh, at points where the ground state's bands lie at or near their edges, and where its own levels pointed to a narrower gap. So a place that symmetry doesn't fix is usually taken from those bands, and is only rough.", "Coordinates of k are in the reciprocal axes of the conventional cell."], "structure": {"cell": {"a": 11.574, "b": 6.658, "c": 6.624, "beta": 105.14}, "sites": [["Zn", "8f", 0.2341, 0.093, 0.1414], ["In", "4e", 0, 0.8535, 0.25], ["V", "4e", 0, 0.3385, 0.25], ["O", "8f", 0.0493, 0.171, 0.0881], ["O", "8f", 0.1098, 0.4839, 0.3877], ["O", "8f", 0.1869, 0.1308, 0.8067]], "relaxed_in": "r²SCAN", "starting_structure": "a calculated one from the Alexandria database"}, "values": {"band_gap_eV": 4.05, "gap_type": "indirect, but nearly direct", "valence_top_at": "near k = (0.82, 0, 0.29)", "conduction_bottom_at": "Γ", "least_direct_gap_eV": 4.08, "least_direct_gap_at": "Γ", "band_gap_with_spin_orbit_eV": 4.04}, "ground_state": {"method": "r²SCAN", "program": "dft", "energy_above_hull_meV_per_atom": 80, "band_gap_eV": 2.83, "magnetic_order": "none"}, "notes_on_the_results": {"notes": ["The gap with spin–orbit coupling is HSE06's, less the 0.01 eV that the coupling takes from the gap in r²SCAN on this structure."], "on_the_method": {"known_error": "In our tests on 35 oxides of early transition metals to which it gave over 4 eV, HSE06's gap was always wider than the measured one, mostly an edge of absorption, by 1.0 eV on average."}}, "run_times": {"this_property": ["HSE06 single point with band energies (20 atoms, 48 k-points, bands at 4 k-points): 20 s on 16 vCPUs (AMD EPYC).", "r²SCAN+SOC single point with band energies (20 atoms, 48 k-points, with a search for the band edges over many further k-points): 19 s on 16 vCPUs (AMD EPYC).", "Together these used 10 vCPU-minutes.", "Of these, the runs added for a study of the band edges with spin–orbit coupling (methods run: r²SCAN+SOC) used 5.1 vCPU-minutes.", "A calculation may also rest on runs that weren't added for it."]}}